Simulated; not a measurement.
{"formula": "AgZnF3", "space_group": "R-3", "property": "lattice thermal conductivity", "of": {"temperature_K": 600}, "method": {"name": "the phonons' Boltzmann equation with three-phonon, four-phonon and isotope scattering, and wave-like tunnelling between branches, on forces from r²SCAN", "program": "The DFT code, phono3py 4.13 and FourPhonon 1.3, with our own scripts for the force constants", "known_error": "In our tests near 300 K, some in PBEsol, crystals that were too anharmonic for this method or had imaginary modes came out at 0.3 to 4 times the measured value."}, "notes": ["The crystal is taken as perfectly ordered, and any mixing of its elements on one kind of site, as in a solid solution, would usually lower the conductivity, and greatly if their masses differ widely.", "Wavevectors q are in the reciprocal axes of the conventional cell.", "The remaining notes are on the crystal's structure and ground state.", "r²SCAN puts Cu's and Ag's filled d levels too high, so such a compound's gap is typically 1 to 2 eV too narrow, and can close."], "caution": "Some of these results are doubtful; see the notes after them.", "values": {"conductivity_W_per_m_K": null}, "structure": {"cell": {"a": 5.384, "c": 16.433}, "sites": [["Ag", "6c", 0, 0, 0.1438], ["Zn", "6c", 0, 0, 0.3402], ["F", "18f", 0.01, 0.3873, 0.9305]], "relaxed_in": "r²SCAN", "starting_structure": "a calculated one from the Alexandria database"}, "ground_state": {"method": "r²SCAN", "program": "dft", "energy_above_hull_meV_per_atom": 27, "magnetic_order": "none"}, "notes_on_the_results": {"notes": ["The conductivity isn't settled, since in displacements as large as thermal motion's at 600 K the cubic forces are 36.8% of the harmonic ones, and we trust force constants of the lattice at rest only up to 30%. The fitted force constants give no imaginary phonon.", "Its phonons' widths are on average 22.7% of their frequencies, counting none as over 100%, where we trust this perturbation theory only up to 8%. The solution itself came to 0.83 W/(m K), as a mean over directions. That and the figures below may be far off, and count as no values. In our tests, crystals that were too anharmonic mostly came out at 0.4 to 0.9 times their measured conductivities, but CuI at 4 times. The force constants were fitted to the forces in 142 randomly displaced supercells, with Born charges found by perturbation theory with r²SCAN.", "By direction, the solution came to 0.89 W/(m K) in the plane of a and b, and 0.71 along c.", "The heat capacity is 2.93 MJ/(m³ K). In displacements as large as classical thermal motion's, the cubic forces are 37% of the harmonic ones. The strongest bonds set that figure, which says little of a loosely held atom. Over all the modes, most of which carry little heat, the phonons' widths are on average 22.7% of their frequencies. Four-phonon collisions make 38% of the scattering of those that carry the heat.", "Half of the heat is carried by phonons below 37 cm⁻¹, and nine tenths below 214, in a spectrum that reaches 445. Half is carried by free paths of over 1.9 nm, in modes that hold 1.1% of the heat capacity. Half is carried by phonons that are faster than 1.5 km/s, and half by those that live longer than 1.2 ps. These medians follow whichever modes still carry the heat, so more scattering can raise them.", "By frequency, in steps of 50 cm⁻¹ from zero, the shares of the heat are 62, 16, 7, 4, 1, 4 and 2%, with 3% above 350. By branch, counted from the lowest at each wavevector, the first 6 carry 19, 19, 30, 3, 3 and 3%, and the other 24 together 24%.", "These are the 8 modes with the largest shares of the heat on this mesh of 1,089 wavevectors, each with its number of equivalent wavevectors, its frequency, speed and lifetime, and their joint share: branch 3 at q = (1/11, 0, 0), ×6, 28 cm⁻¹, 4.1 km/s, 6.9 ps, 12.1%; branch 3 at q = (1/11, 0, 1/3), ×6, 37 cm⁻¹, 3.8 km/s, 2.4 ps, 3.2%; branch 3 at q = (0, 0, 1/3), ×2, 28 cm⁻¹, 4.0 km/s, 4.6 ps, 3.0%; branch 3 at q = (0, 1/11, 1/3), ×6, 37 cm⁻¹, 3.7 km/s, 2.0 ps, 2.7%; branch 2 at q = (1/11, 0, 0), ×6, 11 cm⁻¹, 1.7 km/s, 8.9 ps, 2.6%; branch 1 at q = (0, 1/11, 1/3), ×6, 12 cm⁻¹, 1.8 km/s, 7.4 ps, 2.3%; branch 3 at q = (1/11, 1/11, 0), ×6, 46 cm⁻¹, 3.5 km/s, 2.1 ps, 2.1%; branch 1 at q = (1/11, 0, 1/3), ×6, 13 cm⁻¹, 1.9 km/s, 5.4 ps, 1.9%. The modes nearest Γ also stand for the longer waves that the mesh misses, so their shares, and those of the lowest frequencies, depend on the mesh. The four-phonon rates are sampled at random, so the lifetime and share of a mode that is scattered mostly that way can be far off.", "It would be 23% higher without four-phonon scattering, the same with one isotope of each element, and the same by relaxation times. Tunnelling between modes gives 67% of it, or 0.55 W/(m K), which is left out of the shares of the heat above. Our own correction for the longest sound waves, which phono3py's mesh samples poorly, gives 4% of the conductivity. In grains of 100 nm, whose walls scatter every phonon, it is 0.81 W/(m K), or 98% as much. That includes 0.55 W/(m K) of tunnelling, which was calculated again with the walls' scattering added to the modes' widths. Of the heat in those grains, tunnelling aside, half is carried below 37 cm⁻¹ and nine tenths below 251, and the lowest three branches carry 65%. With tunnelling, the conductivity within such a grain is 0.86 W/(m K) along a, 0.86 along b and 0.70 along c. Tunnelling isn't calculated again for the mean values without four-phonon scattering and with one isotope of each element, but is held at 0.55 W/(m K).", "By the fitted force constants, the lowest optical mode at Γ is 72 cm⁻¹, moving the atoms mostly perpendicular to c, with 94% of its kinetic energy on Ag; and the lowest mode of the waves that double the cell, at q = (1/2, 0, 1/2), is 27 cm⁻¹, moving the atoms mostly perpendicular to c, with 55% of its kinetic energy on Ag, 27% on F and 18% on Zn. Under 40 cm⁻¹ the fit can be off by tens of cm⁻¹, and can hide a weak instability. A mode can be low because its atoms are heavy, so these shares needn't show which atom is held most loosely.", "At 600 K its phonons are strongly damped. Heat then also shifts their frequencies, which is left out, and can change the value by a third or more.", "A separate calculation of its harmonic spectrum, by frozen waves, found no imaginary mode at its own wavevectors.", "The remaining notes are on the crystal's structure and ground state.", "The crystal lies 27 meV per atom above another structure of this formula, one built by analogy in space group R-3c."]}, "run_times": {"this_property": ["Drawing of randomly displaced supercells: 1 s on 4 vCPUs (AMD EPYC).", "r²SCAN single point, 68 runs: from 5 s (50 atoms, 2×2×2 k-mesh) to 40 s (50 atoms, 3×3×3 k-mesh) on 16 vCPUs, summing to 14 min.", "r²SCAN single point, 78 runs: from 8 s (30 atoms, 12 k-points) to 52 s (30 atoms, 18 k-points) on 4 vCPUs, summing to 23 min.", "r²SCAN DFPT permittivity and Born charges with their ground state (10 atoms, 100 k-points, further k-points of its own for the field's response): 23 s on 16 vCPUs (Intel Xeon).", "phono3py and FourPhonon, phonon Boltzmann transport with three-phonon scattering and randomly sampled four-phonon processes, after a fit of force constants to given forces (10 atoms, 1,089 three-phonon q-points): 4.0 min on 16 vCPUs (AMD EPYC).", "Together these used 6.5 vCPU-hours."]}}